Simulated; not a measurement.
{"formula": "GdOs2GeSi", "space_group": "I4mm", "property": "Mössbauer parameters", "of": {"nucleus": "155Gd"}, "method": {"name": "r²SCAN", "program": "dft", "known_error": "In our tests its isomer shifts missed 17 measured ones by 0.02 mm/s on average, of a range of 0.7."}, "notes": ["The parameters are for atoms at rest. Velocities are for the γ ray of 86.5 keV. The coupling is eQVzz, for the ground level's tabulated quadrupole moment Q of +1270 mb (Stone, IAEA, INDC(NDS)-0833, 2021).", "The isomer shift is against a source in SmPd₃, from the density at the nucleus by a straight line that is fitted to the measured shifts of 17 sites. Thirteen of those sites are in closely related silicides, and none is in an oxide. In our tests on three metals, Vzz was 0.4 to 1.6 times the measured one.", "Spin–orbit coupling is left out, which can move the gradients at and beside Gd and Os. In our tests it moved some heavy elements' by next to nothing, and Bi's in Bi₂Se₃ by over half.", "The gradients are those of the magnetic state, whose order, uneven filling of the orbitals or slight distortion can give a site a gradient or an asymmetry that the structure's symmetry forbids.", "The remaining notes are on the crystal's structure and ground state.", "r²SCAN can choose the wrong magnetic order in a metal."], "caution": "The crystal's structure or ground state is in some doubt; see the notes after the results.", "values": {"sites": {"Gd": {"isomer_shift_mm_per_s": 0.51, "quadrupole_coupling_mm_per_s": -8.79, "Vzz_1e21_V_per_m2": -20.0, "asymmetry": 0, "Vzz_axis": "along c (towards a neighbouring Si)"}}}, "structure": {"cell": {"a": 4.201, "c": 9.831}, "sites": [["Gd", "2a", 0, 0, 0], ["Os", "4b", 0, 0.5, 0.2465], ["Ge", "2a", 0, 0, 0.377], ["Si", "2a", 0, 0, 0.6351]], "relaxed_in": "r²SCAN", "starting_structure": "a guess, made by putting other elements into another crystal's structure, and relaxing or resizing it with learned potentials"}, "ground_state": {"method": "r²SCAN", "program": "dft", "energy_above_hull_meV_per_atom": 6, "magnetic_order": "ferromagnetic", "kind_of_order_is_decided_in_this_method": false}, "notes_on_the_results": {"notes": ["No hyperfine field is given, since in our tests at Eu and Gd its contact part was 3 to 8 times the whole measured field.", "The remaining notes are on the crystal's structure and ground state.", "The magnetic order is undecided, since the lowest states are too close to rank with confidence."]}, "run_times": {"this_property": ["r²SCAN single point with electric field gradients (5 atoms, 4,800 k-points, spin-polarised): 78 s on 16 vCPUs (Intel Xeon).", "r²SCAN single point with electric field gradients (5 atoms, 2,025 k-points, spin-polarised): 52 s on 4 vCPUs (AMD EPYC).", "Together these used 24 vCPU-minutes."]}}